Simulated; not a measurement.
{"conductor": "NiAl (CsCl type)", "boundary": "Σ7 (321)[-111] symmetric tilt boundary", "disorientation_deg": 38.2, "guest": "O as an interstitial", "series": ["The resistance that guests add to the Σ7 (321)[-111] symmetric tilt boundary of NiAl (CsCl type)", "The resistance that O adds to conductors' grain boundaries"], "method": "Landauer transmission at zero bias between two semi-infinite perfect crystals, from plane-wave PAW DFT in our DFT code, in r²SCAN, PBEsol and LAK (the meta-GGA of Lebeda, Aschebrock and Kümmel), all on one structure. The junction's potential comes from a slab of 133 atoms, with about 15 Å or more of each crystal, k-points that span 38 Å or more, a Gaussian smearing of 0.1 eV and no search for lower electronic states. Each crystal's potential comes from a bulk run of its own. The plane waves fade out smoothly around 540 eV in r²SCAN, 510 eV in PBEsol and 570 eV in LAK. The conductance per area, G, is averaged over the electrons' energies at 300 K, with the atoms at rest, and is summed over 514 inequivalent k-points in r²SCAN, which the program refined. With G₁ and G₂ the perfect crystals' ballistic conductances, the specific resistance is 1/G − (1/G₁ + 1/G₂)/2, a formula that takes the arriving electrons' directions to be randomised. 1 fΩ m² is 10⁻¹⁵ Ω m². Those sizes and methods are of the cell with 3.26 guests per nm². The clean boundary has the same cutoffs, in its own repeat.", "structure_found_by": "The clean boundary is flat, ordered and at 0 K. 787 trials on interatomic potentials, ranked by the learned potential PET-MAD, proposed its forms, at the crystal's own composition. r²SCAN relaxed the best in a periodic bicrystal, whose boundaries are about 13 Å apart, and this is the lowest that ended soundly, or the simplest that ties with it. It was then set between two perfect crystals at r²SCAN's lattice, which were held at the offset of that bicrystal's grains, and r²SCAN relaxed the 20 Å between them again, in a slab with about 7 Å or more of each. At 1.09 guests per nm², a learned potential proposed the guest's sites, r²SCAN relaxed 10 of them, and the lowest sound one was taken. Each denser cell starts from that site in a smaller repeat, with no new search, so it needn't be the lowest form at its coverage, and whether it would form wasn't calculated. Every cell was relaxed as a bicrystal with guests at one of its two boundaries, whose grains could part and slide, and then between perfect crystals as the clean one was. The guests are an ordered array, and not a random one. The dilute guest had no moment over 0.1 μB, so no cell has spin.", "tests": "On 15 ordered grain boundaries in 11 conductors, 25 Å of each crystal in the slab changed the resistance by at most 0.5%. Relaxing a region about 10 Å thicker around each of those boundaries changed its resistance by at most 2%. As a second code, SIESTA with TBtrans repeated 200 of our smaller ordered boundaries in PBEsol, on the same structures and by the same formula. Of those, 95 had a guest, and 183 were drawn at random. It gave no result on 2 more. Our DFT code's whole resistance differed from SIESTA's by a median 1.3%, and by at most 20%. In seven null tests, in which the guest was the host's own atom in a shaken supercell, the resistance came within 1.5% of the clean boundary's, and our margin for a real change is twice that. Without the refined run, what the guests add in the main method moved by a median 0.2% of the clean boundary's resistance, and by at most 3%, in 51 cells of 19 cases. A null test at copper's coherent twin was then 3.6% off, so without that run the margin is 7% at a boundary that reflects under a tenth.", "lab_check": "We found no usable measurement of what a known amount of an impurity adds to a boundary's resistance. On elemental metals' clean boundaries this method missed its lab check, as in earlier studies, since real polycrystals resisted up to several times as much.", "the_dilute_site": {"about": "In r²SCAN, PBEsol and RPBE, on r²SCAN's structures, scaled to each method's lattice, at a fixed length and at 0 K. A negative energy favours the boundary over the guest's lowest such site in the bulk. In 20 tests, twice the area moved such an energy by about 0.04 eV on average (3 to 6% of the mean size), and by 0.2 eV at most. The lab check above isn't of these energies.", "sort": "an added atom", "distance_from_the_boundary's_plane_A": 0.84, "segregation_energy_eV": {"r²SCAN": -1.55, "PBEsol": -1.33, "RPBE": -1.34}}, "by_coverage": [{"guests_per_nm2": 1.09, "guests'_spacing_along_their_rows_and_between_those_A": [9.1, 10.1], "doubts": ["Some of these results are doubtful; see the notes after them."], "results": {"r²SCAN": {"specific_resistance_fOhm_m2": 0.647, "conductance_per_fOhm_m2": 0.623, "perfect_crystal's_ballistic_conductance_per_fOhm_m2": 1.04, "percent_of_channels_reflected": 40.3, "program's_estimate_of_the_k_sum's_error_in_the_conductance_percent": 0.7}, "PBEsol": {"specific_resistance_fOhm_m2": 0.624, "conductance_per_fOhm_m2": 0.6338, "perfect_crystal's_ballistic_conductance_per_fOhm_m2": 1.05, "percent_of_channels_reflected": 39.6, "program's_estimate_of_the_k_sum's_error_in_the_conductance_percent": 0.7}, "LAK": {"specific_resistance_fOhm_m2": 0.681, "conductance_per_fOhm_m2": 0.6093, "perfect_crystal's_ballistic_conductance_per_fOhm_m2": 1.04, "percent_of_channels_reflected": 41.5, "program's_estimate_of_the_k_sum's_error_in_the_conductance_percent": 0.7}}, "clean_boundary's_specific_resistance_fOhm_m2": {"r²SCAN": 0.739, "PBEsol": 0.71, "LAK": 0.79}, "added_resistance_fOhm_m2": {"r²SCAN": -0.093, "PBEsol": -0.085, "LAK": -0.109}, "added_as_percent_of_the_clean": {"r²SCAN": -13, "PBEsol": -12, "LAK": -14}, "agreement": "All 3 methods with a value have it lower the resistance, by 12% to 14%.", "in_r²SCAN": {"guest's_neighbours_within_1.25_times_its_shortest_bonds_A": {"Al": [1.82, 1.83, 1.85], "Ni": [1.92]}, "widening_over_the_clean_boundary_A": 0.13, "grains'_slide_from_the_start_A": 0.48, "largest_change_in_a_distance_under_3.5_A_from_the_start_A": 0.5, "guest's_Bader_charge_e": -1.73}, "notes_on_the_results": {"doubts": ["From its start at the searched site the grains slid by 0.5 Å, and neighbours' distances changed by up to 0.5 Å. So the boundary has changed its form, and the added resistance includes that.", "In r²SCAN and PBEsol and LAK this cell or the clean one lacks the second, refined self-consistent run, so their difference is less sure."]}}, {"guests_per_nm2": 3.26, "guests'_spacing_along_their_rows_and_between_those_A": [5.0, 6.2], "doubts": ["Some of these results are doubtful; see the notes after them."], "results": {"r²SCAN": {"specific_resistance_fOhm_m2": 0.944, "conductance_per_fOhm_m2": 0.5263, "perfect_crystal's_ballistic_conductance_per_fOhm_m2": 1.05, "percent_of_channels_reflected": 49.7, "program's_estimate_of_the_k_sum's_error_in_the_conductance_percent": 0.7}, "PBEsol": {"specific_resistance_fOhm_m2": 0.901, "conductance_per_fOhm_m2": 0.5395, "perfect_crystal's_ballistic_conductance_per_fOhm_m2": 1.05, "percent_of_channels_reflected": 48.6, "program's_estimate_of_the_k_sum's_error_in_the_conductance_percent": 0.7}, "LAK": {"specific_resistance_fOhm_m2": 0.996, "conductance_per_fOhm_m2": 0.5119, "perfect_crystal's_ballistic_conductance_per_fOhm_m2": 1.04, "percent_of_channels_reflected": 51.0, "program's_estimate_of_the_k_sum's_error_in_the_conductance_percent": 0.7}}, "clean_boundary's_specific_resistance_fOhm_m2": {"r²SCAN": 0.739, "PBEsol": 0.71, "LAK": 0.79}, "added_resistance_fOhm_m2": {"r²SCAN": 0.205, "PBEsol": 0.192, "LAK": 0.205}, "added_as_percent_of_the_clean": {"r²SCAN": 28, "PBEsol": 27, "LAK": 26}, "agreement": "All 3 methods with a value have it raise the resistance, by 26% to 28%.", "in_r²SCAN": {"guest's_neighbours_within_1.25_times_its_shortest_bonds_A": {"Al": [1.83, 1.86, 1.86], "Ni": [1.92]}, "widening_over_the_clean_boundary_A": 0.33, "grains'_slide_from_the_start_A": 0.86, "largest_change_in_a_distance_under_3.5_A_from_the_start_A": 0.82, "guest's_Bader_charge_e": -1.72}, "notes_on_the_results": {"doubts": ["From its start at the searched site the grains slid by 0.9 Å, and neighbours' distances changed by up to 0.8 Å. So the boundary has changed its form, and the added resistance includes that.", "In r²SCAN and PBEsol and LAK this cell or the clean one lacks the second, refined self-consistent run, so their difference is less sure."]}}], "the_boundary": {"about": "In r²SCAN, for the clean boundary in the periodic bicrystal. A bond joins unlike atoms within 3.1 Å. An atom is disturbed if its neighbours lie, as a root mean square, over a tenth of the shortest bond from their places in either grain.", "lattice_constants_A": [2.864, 2.864, 2.864], "energy_J_m2": 1.101, "excess_volume_A3_per_A2": 0.23, "repeat's_area_A2": 30.7, "the_boundary's_plane_is": "no mirror or glide plane", "disturbed_atoms_per_nm2": 52.1, "net_bonds_missing_per_nm2": 16.3, "shortest_distances_A": {"bicrystal": {"Al–Al": 2.64, "Al–Ni": 2.34, "Ni–Ni": 2.56}, "bulk": {"Al–Al": 2.86, "Al–Ni": 2.48, "Ni–Ni": 2.86}}}, "structure_at_3.26_guests_per_nm2": {"guest's_place_among_the_atoms_between_counted_from_0": 28, "repeat_in_the_plane_A": [[4.9602, 0.0, 0.0], [1.6534, 6.1864, 0.0]], "lower_crystal": {"fills_the_heights_below_A": 3.189, "vectors_A": [[-4.9602, 0.0, 0.0], [-1.6534, -6.1864, 0.0], [1.6534, 2.2094, 0.7654]], "atoms_A": [["Ni", 4.872, 4.356, 6.634], ["Al", 5.699, 4.798, 8.93]]}, "atoms_between_A": [["Al", 2.391, 1.706, 3.57], ["Ni", 4.872, 1.703, 3.573], ["Al", 4.046, 3.914, 4.339], ["Ni", 1.569, 3.914, 4.337], ["Al", 5.695, 6.123, 5.102], ["Ni", 3.216, 6.124, 5.1], ["Al", 0.733, 2.154, 5.867], ["Ni", 3.216, 2.146, 5.859], ["Ni", 4.855, 4.367, 6.645], ["Al", 2.382, 4.358, 6.634], ["Ni", 4.868, 0.39, 7.387], ["Al", 2.387, 0.389, 7.401], ["Al", 4.028, 2.588, 8.169], ["Ni", 1.543, 2.593, 8.168], ["Al", 5.695, 4.804, 8.925], ["Ni", 3.218, 4.802, 8.928], ["Al", 0.728, 0.835, 9.678], ["Ni", 3.202, 0.811, 9.72], ["Al", 2.38, 3.023, 10.449], ["Ni", 4.863, 3.042, 10.48], ["Ni", 1.635, 5.247, 11.167], ["Al", 4.055, 5.249, 11.245], ["Al", 3.997, 1.19, 12.003], ["Ni", 1.463, 1.27, 12.01], ["Ni", 3.252, 3.418, 12.649], ["Al", 5.672, 3.583, 12.764], ["Al", 2.567, 5.636, 13.742], ["Al", 2.377, 1.805, 14.178], ["O", 5.982, 4.75, 14.176], ["Ni", 4.839, 1.766, 14.194], ["Ni", 4.664, 5.883, 15.0], ["Ni", 3.328, 3.601, 15.582], ["Al", 5.751, 3.609, 15.621], ["Ni", 1.478, 1.308, 16.339], ["Al", 3.993, 1.377, 16.416], ["Al", 3.964, 5.342, 17.186], ["Ni", 1.505, 5.358, 17.24], ["Al", 2.386, 3.146, 17.865], ["Ni", 4.881, 3.154, 17.886], ["Ni", 3.166, 0.942, 18.689], ["Al", 0.696, 0.947, 18.685], ["Al", 5.64, 4.921, 19.461], ["Ni", 3.15, 4.919, 19.475], ["Ni", 1.524, 2.719, 20.176], ["Al", 4.002, 2.716, 20.199], ["Al", 2.341, 0.509, 20.98], ["Ni", 4.822, 0.514, 20.987], ["Al", 2.336, 4.476, 21.748], ["Ni", 4.811, 4.482, 21.741], ["Al", 0.7, 2.276, 22.5], ["Ni", 3.185, 2.266, 22.506], ["Al", 4.0, 0.061, 23.274], ["Ni", 1.519, 0.062, 23.272]], "upper_crystal": {"fills_the_heights_above_A": 23.655, "vectors_A": [[4.9602, 0.0, 0.0], [1.6534, 6.1864, 0.0], [-1.6534, -2.2094, 0.7654]], "atoms_A": [["Ni", 4.83, 3.155, 17.915], ["Al", 4.003, 2.713, 20.211]]}}, "run_times": ["r²SCAN relaxation between two leads, in our DFT code (88 atoms): 15 s on one H200.", "r²SCAN relaxation of a bicrystal and its third vector, in our DFT code, 2 runs (204 to 205 atoms): 78 to 225 s each on 32 vCPUs (AMD EPYC).", "r²SCAN relaxation between two leads, in our DFT code, 2 runs (89 to 253 atoms): 106 to 562 s each on 32 vCPUs (AMD EPYC, Intel Xeon).", "r²SCAN transmission in our DFT code (385 atoms): 468 s on one H100.", "PBEsol transmission in our DFT code (385 atoms): 342 s on one H100.", "LAK transmission in our DFT code (385 atoms): 589 s on one H100.", "r²SCAN transmission in our DFT code, 2 runs (132 to 133 atoms): 1,015 to 1,826 s each on 32 vCPUs (AMD EPYC 9755, Intel Xeon).", "PBEsol transmission in our DFT code, 2 runs (132 to 133 atoms): 1,404 to 2,773 s each on 32 vCPUs (Intel Xeon).", "LAK transmission in our DFT code, 2 runs (132 to 133 atoms): 3,815 to 5,551 s each on 32 vCPUs (AMD EPYC 9755, Intel Xeon).", "r²SCAN relaxation of a bicrystal and its third vector, in our DFT code, 2 runs (68 to 69 atoms): 86 to 110 s each on 16 vCPUs (AMD EPYC 9R45, Intel Xeon 6975P-C)."]}